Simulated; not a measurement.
{"formula": "W2FePt", "space_group": "P4/mmm", "property": "optical response and colour of a metal", "method": {"name": "r²SCAN", "program": "dft", "known_error": "In our tests on 21 metals, its reflectance near 633 nm missed the measured one by 4 percentage points in the median, but by 19 to 28 in copper, TiN and AuAl₂, and in an earlier test by 38 in VN."}, "notes": ["The spectrum is that of independent particles, without local fields or spin–orbit coupling. The free electrons' damping isn't calculated, but taken as 0.1 eV. The transitions between bands are smeared by 0.1 eV, and their lifetimes, which would smooth peaks and dips, are left out.", "A reflectance is a flat surface's at normal incidence, and the colour is that of its mirror reflection in daylight. They and ε are means over polarisations. The film is free-standing and has that mean ε, and the sunlight is AM1.5G. The sphere is far smaller than the wavelength, and a value for a range is a mean over photon energy.", "These are the figures of the magnetic order that is given, and can change much with that order. The plasma energy and colour can be far off if the moments are false.", "The lowest plasmon is taken as the first energy at which ε₁ rises through zero with an ε₂ under 2, or under 5 if that zero is sharp. The strongest peak of energy loss can lie far higher. Over 8 eV ε₁ often grazes zero, so the plasmon can be many eV wide, and another zero could have counted. Its energy hasn't been tested against measurement.", "The remaining notes are on the crystal's structure and ground state.", "r²SCAN puts the magnetic metals Cr, Fe and Co too low in energy beside many of their compounds, so one that has been made can seem unstable, most of all where that element is among its competing phases.", "r²SCAN can give a metal moments that are too large, or that the real one lacks, and can choose the wrong order."], "caution": "The crystal's structure or ground state is in some doubt; see the notes after the results.", "values": {"unscreened_plasma_energy_of_free_electrons_eV": 5.16, "least_unscreened_plasma_energy_over_polarisations_eV": 3.99, "polarisation_of_plasmon_and_onset": "across c", "lowest_plasmon_eV": 15.34, "interband_onset_eV": null, "reflectance_percent": {"450 nm": 60, "550 nm": 59, "633 nm": 62, "650 nm": 62}, "permittivity_at_633_nm": {"ε1": -3.0, "ε2": 31}, "interband_ε2": {"0.5 eV": 88, "0.75 eV": 58, "1 eV": 50, "1.25 eV": 49, "1.5 eV": 44, "2 eV": 30, "3 eV": 23, "5 eV": 12}, "plasmonic_quality_−ε1/ε2_at_633_nm": 0.1, "colour_CIELAB": {"L*": 82, "a*": 3, "b*": 0, "C*": 3}, "sunlight_absorbed_by_an_opaque_piece_percent": 35, "daylight_through_a_10_nm_film_percent": 15, "width_of_hyperbolic_range_eV": 0.0, "absorption_of_a_small_sphere_in_water_um2_per_um3": {"400 to 700 nm": 9.9, "700 to 1350 nm": 3.2}, "mean_interband_ε2_from_800_to_2500_nm": 54}, "structure": {"cell": {"a": 3.775, "c": 4.087}, "sites": [["W", "2e", 0, 0.5, 0.5], ["Fe", "1a", 0, 0, 0], ["Pt", "1c", 0.5, 0.5, 0]], "relaxed_in": "r²SCAN", "starting_structure": "a calculated one from the Alexandria database"}, "ground_state": {"method": "r²SCAN", "program": "dft", "energy_above_hull_meV_per_atom": 190, "magnetic_order": "antiferromagnetic"}, "notes_on_the_results": {"notes": ["The free electrons' plasma energy is 5.16 eV (5.7 across c and 4.0 along c). The plasmon is given for light polarised across c, where the crystal conducts best. That polarisation's ε₁ first rises through zero at 2.26 eV, but with an ε₂ of 27 that is too damped to count as a plasmon. The lowest zero that is sharp, or has little loss, is the plasmon at 15.34 eV.", "For light polarised across c, the ε₂ of the transitions between bands is already over 1 at 0.3 eV, the lowest energy that is looked at, so no onset is given. A clear window, in which it stays under 1 just above the plasmon, is looked for only where the plasmon lies under 5 eV.", "The absorption of a small sphere of it in water has no strong, clear peak between 0.5 and 5 eV, but rises to 43 μm² per μm³ by 5 eV. The sphere's plasmon needs ε₁ near −3.5 and a small ε₂.", "From 0.99 eV to 1.59 eV, ε₁ is negative for one polarisation and positive for another, and that is the widest of several such stretches. But to count as hyperbolic it has to be larger in size than ε₂ in both, and no such range is 0.05 eV wide. Within that stretch it comes nearest at 1.07 eV, where ε is −6.4 + 54i across c and 5.2 + 44i along c.", "The remaining notes are on the crystal's structure and ground state.", "Against the structure on which the magnetic orders were first compared, the lowest one's relaxation strains the crystal by up to 2.5%."]}, "run_times": {"this_property": ["r²SCAN single point with independent-particle optics (8 atoms, 726 k-points, 363-point k-mesh for the optics, 141 bands, k·p interpolation between the k-points, spin-polarised): 3.2 min on 4 vCPUs (AMD EPYC)."]}}